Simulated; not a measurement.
{"material": "amorphous Zr₆₀Bi₄₀ oxide", "nominal_atomic_percent": {"Bi": 14.29, "O": 64.29, "Zr": 21.43}, "how_its_cells_were_made": "The learned potential PET-MAD-S 1.6 cooled 6 melts of about 98 atoms (starting temperature 4000 to 4300 K) at 87 to 95 K/ps, with its pressure corrected to DFT's, to 45% of their starting temperature, and then to 300 K in a few ps. VASP, in r²SCAN+rVV10 without spin, then relaxed each glass's atoms and volume at 0 K. Springs kept the hot anions from pairing. So fast a quench leaves more disorder than a real glass has, and the composition may really crystallise or unmix.", "cell": "Number 4 of 6. One cell's values scatter about the glass's.", "atoms_in_the_cell": {"Bi": 14, "O": 63, "Zr": 21}, "structure": {"method": "A learned potential's quench, last relaxed in r²SCAN+rVV10 by our DFT code.", "cubic_cell_side_angstrom": 11.377, "positions_angstrom": {"Bi": [[5.18, 2.92, 0.71], [1.5, 3.92, 5.5], [9.37, 6.57, 9.97], [6.98, 5.05, 2.71], [4.27, 10.4, 4.79], [0.76, 10.13, 3.58], [1.94, 2.7, 1.76], [8.12, 1.16, 1.75], [7.03, 8.57, 1.12], [3.33, 7.33, 3.63], [0.48, 6.3, 2.03], [4.21, 5.91, 7.0], [3.4, 1.22, 7.75], [4.32, 8.72, 8.88]], "O": [[9.37, 3.78, 9.98], [10.53, 5.75, 0.17], [5.67, 3.85, 5.18], [1.6, 5.99, 4.01], [5.78, 0.14, 3.67], [0.23, 2.82, 10.96], [1.77, 4.65, 9.34], [3.91, 2.67, 2.67], [11.04, 4.85, 5.29], [1.54, 9.15, 1.77], [1.77, 8.57, 4.58], [9.63, 0.76, 10.85], [0.29, 8.35, 6.98], [8.3, 4.35, 4.21], [1.76, 6.02, 6.78], [6.98, 1.77, 10.9], [6.87, 1.54, 5.55], [9.94, 2.3, 1.94], [7.6, 5.2, 7.24], [11.04, 7.82, 9.79], [0.85, 2.83, 7.25], [8.93, 1.11, 3.86], [7.82, 11.29, 9.12], [4.06, 1.24, 5.66], [1.81, 6.82, 10.95], [10.56, 10.38, 8.55], [10.71, 7.52, 3.68], [4.06, 7.41, 5.57], [1.69, 0.57, 0.85], [7.33, 2.4, 7.93], [3.47, 6.62, 8.94], [9.36, 2.78, 5.93], [6.62, 2.59, 2.63], [2.6, 11.21, 3.44], [8.12, 6.86, 2.31], [3.01, 10.65, 7.14], [8.77, 8.32, 11.21], [0.17, 10.93, 6.14], [10.86, 5.53, 8.45], [9.51, 7.38, 5.99], [5.21, 0.35, 8.62], [3.06, 2.98, 11.32], [0.23, 2.2, 4.72], [2.11, 4.93, 1.42], [3.1, 9.57, 11.09], [10.85, 4.49, 2.5], [7.78, 9.53, 2.94], [7.64, 10.52, 0.28], [1.88, 8.71, 9.03], [9.28, 9.68, 4.87], [5.79, 9.21, 10.31], [8.88, 0.08, 6.59], [1.51, 0.42, 9.08], [6.49, 10.28, 6.06], [7.09, 7.23, 5.01], [10.34, 1.84, 8.51], [11.15, 10.17, 11.15], [5.7, 7.32, 7.75], [4.89, 5.07, 0.14], [8.49, 8.61, 8.17], [8.03, 4.26, 1.07], [4.31, 9.26, 2.7], [4.79, 0.35, 0.6]], "Zr": [[9.8, 9.41, 6.84], [5.25, 2.14, 4.19], [10.0, 3.17, 3.92], [6.91, 0.41, 7.31], [1.27, 8.74, 11.13], [9.28, 10.04, 10.17], [8.7, 7.89, 3.98], [0.37, 0.75, 10.71], [3.32, 10.56, 1.46], [2.99, 5.11, 10.98], [6.08, 11.22, 10.52], [10.65, 1.38, 6.54], [1.17, 10.14, 7.81], [1.21, 6.68, 8.74], [7.48, 3.56, 6.11], [9.92, 3.9, 0.64], [8.5, 2.02, 9.55], [7.74, 11.04, 4.54], [0.23, 6.89, 5.43], [7.55, 7.12, 6.91], [0.0, 3.67, 8.98]]}}, "density": {"method": "The volume that VASP's r²SCAN+rVV10 gave after the learned potential's quench.", "known_error": "It was 4% from the measured density (root mean square) in 45 oxide glasses and dense films.", "g_per_cm3": 6.6}, "thermal_conductivity": {"method": "Calculated by the harmonic theory of Allen and Feldman, in r²SCAN+rVV10 without spin, by our plane-wave PAW DFT code. That relaxed the cell's atoms again at its volume, to 0.003 eV/Å, and found its force constants by perturbation theory, at 500 eV and Γ. They were interpolated to 4×4×4 wavevectors, with the long-ranged forces of the Born charges. A mode's diffusivity sums its couplings to the others by the heat flux, and we gave that sum's delta function a Gaussian's standard deviation of 1 meV, which is four spacings of the lower half of the modes. The modes have Bose–Einstein statistics, and the structure is frozen at every temperature. Anharmonicity, the long free paths of sound waves, any electrons' heat and a film's interfaces are left out.", "known_error": "It usually reads low, and it failed its check on films. For about 55 bulk oxide glasses at room temperature, it gave a median 0.8 of the measured value, and 0.65 to 1.1 for eight in ten. About a quarter of those were measured as diffusivities, which we multiplied by our own heat capacities. For 19 oxide and nitride films the median was 0.8 too, but that range was 0.5 to 1.6, and it predicted the changes between one laboratory's films no better than assuming none. In–Zn and In–Ga–Zn oxides read 0.45 to 0.75, and no oxide of Hf or Zr could be checked. Other temperatures are nearly unchecked, and the cold values can be much lower still, as Si₃N₄'s was at 100 K.", "cautions": ["Some of these results are doubtful; see the notes after them."], "at_300_k_w_per_m_k": 0.647, "along_x_y_and_z_at_300_k_w_per_m_k": [0.6, 0.651, 0.689], "by_temperature_w_per_m_k": {"100 K": 0.321, "150 K": 0.447, "200 K": 0.539, "250 K": 0.603, "300 K": 0.647, "400 K": 0.7, "500 K": 0.729, "600 K": 0.745}, "notes_on_the_results": {"cautions": ["In this cell, some interpolated modes away from Γ are imaginary, and are left out."]}}, "dielectric_response": {"method": "Perturbation theory in r²SCAN+rVV10 by our DFT code, on a shifted 2×2×2 mesh, with the ions' part from the harmonic modes at Γ. One soft mode can dominate that part in a cell.", "known_error": "These weren't themselves checked against measurements. In 356 oxide cells both constants were a median 2% above those of a method in VASP, whose static constant erred by about 25% against measured oxides. That one was 1.6 to 1.8 times too high for five of nine films with much La or Zr, and only 0.4 to 0.6 of the four highest measured constants, those of Nb₂O₅, SrTa₂O₆, LaLuO₃ and a bismuth borate.", "electronic_dielectric_constant": 4.74, "static_dielectric_constant": 31.5, "mean_born_charges_e": {"Bi": 3.99, "O": -2.57, "Zr": 5.07}}, "run_times": ["r²SCAN+rVV10 relaxation, perturbation theory with a field and Allen–Feldman sums in our DFT code (98 atoms): 745 s on 16 vCPUs (AMD EPYC)."]}